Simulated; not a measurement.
{"formula": "CaMgCu2Ge2", "space_group": "P-3m1", "property": "electric field gradients and quadrupole couplings", "method": {"name": "r²SCAN", "program": "dft", "known_error": "In our tests on 74 crystals, 83 quadrupole couplings of various elements lay typically 10% from the measured ones, and within 25% four times in five, though small ones can be far off."}, "notes": ["The gradients are for atoms at rest. Vzz is the tensor's principal value of largest size. A coupling is the size of eQVzz/h, for the isotope's tabulated quadrupole moment Q (Stone, IAEA, INDC(NDS)-0833, 2021)."], "caution": "Some of these results are doubtful; see the notes after them.", "structure": {"cell": {"a": 4.204, "c": 6.938}, "sites": [["Ca", "1a", 0, 0, 0], ["Mg", "1b", 0, 0, 0.5], ["Cu", "2d", "1/3", "2/3", 0.3177], ["Ge", "2d", "1/3", "2/3", 0.7212]], "relaxed_in": "r²SCAN", "starting_structure": "a calculated one from the Alexandria database"}, "values": {"sites": {"Ca": {"Vzz_1e21_V_per_m2": -0.18, "asymmetry": 0.0, "isotope": "43Ca", "quadrupole_coupling_size_MHz": 0.173, "highest_NQR_line_MHz": 0.037}, "Mg": {"Vzz_1e21_V_per_m2": 0.47, "asymmetry": 0.0, "isotope": "25Mg", "quadrupole_coupling_size_MHz": 2.26, "highest_NQR_line_MHz": 0.679}, "Cu": {"Vzz_1e21_V_per_m2": 3.72, "asymmetry": 0.0, "Vzz_axis": "along c", "isotope": "63Cu", "quadrupole_coupling_size_MHz": 19.8, "highest_NQR_line_MHz": 9.9}, "Ge": {"Vzz_1e21_V_per_m2": 10.9, "asymmetry": 0.0, "isotope": "73Ge", "quadrupole_coupling_size_MHz": 51.9, "highest_NQR_line_MHz": 8.65}}}, "ground_state": {"method": "r²SCAN", "program": "dft", "energy_above_hull_meV_per_atom": 37, "magnetic_order": "none"}, "notes_on_the_results": {"notes": ["By Löwdin's projections, Cu's d orbitals hold 9.73 electrons, and dxy + dx²−y² − (dxz + dyz)/2 − dz² is −0.02, with z along the axis of Vzz. These counts move charge from anions to cations, so they compare only between sites with like neighbours, and to about 0.03 electron. A positive imbalance makes Vzz more positive, but uneven p orbitals, which aren't counted, often outweigh it.", "At Ca, Mg and Ge, a coarser mesh of k-points may change the gradient by up to a quarter, or by 0.04 × 10²¹ V/m² where it is small."]}, "run_times": {"this_property": ["r²SCAN single point with electric field gradients (6 atoms, 4,356 k-points): 14 s on 16 vCPUs (AMD EPYC).", "r²SCAN single point with electric field gradients (6 atoms, 2,025 k-points): 24 s on 4 vCPUs (AMD EPYC).", "r²SCAN single point (6 atoms, 972 k-points): 16 s on 4 vCPUs (AMD EPYC).", "Together these used 6.4 vCPU-minutes."]}}